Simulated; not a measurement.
{"material": "amorphous SiO₂/largely crystalline HfO₂ with an oxide layer of 50% Nd and 50% W", "family": "dipole layers between amorphous silica and largely crystalline hafnia", "design": {"dopant": "W", "codopant": "Nd", "share": 50}, "added_cations_1e14_per_cm2": {"Nd": 3.63, "W": 3.63}, "method": "Learned potentials made this structure. NEP89 quenched the two films, and PET-MAD relaxed them, and then, with every mass set to 25 u, melted the middle of the stack at 5000 K, held it at 3200 K for 4.5 ps, cooled it to 1400 K in 9 ps and then to 100 K, and relaxed it. r²SCAN in our DFT code at 500 eV (PAW, Γ point, dipole correction) then relaxed it for up to 12 steps, towards 0.12 eV/Å. Atoms tagged 0 stayed where the potentials put them, and those tagged 2 moved as one body. The undoped stacks' and crystalline oxides' values were calculated beforehand in our DFT code, with the same PAW files. A threshold shift is the vacuum step of a blank, which is the same stack with a layer of HfO₂, less this stack's. The learned potential is poor for open 4f shells, so it melted La in place of Nd, and only the DFT relaxation tells the two apart. There Nd is trivalent, with its 4f electrons held in the core, so their levels are left out of the gap.", "check_against_measurements": "This method missed its check: for six elements, differences between mean shifts were 0.32 V off, where 0.25 was allowed and predicting no change gives 0.44. That supports a large change's direction, and not its size. The other quantities are unchecked. No measured shift was compared for Nd. No measured shift was compared for W.", "limits": "There is no silicon channel, gate metal or fixed charge, and the layer was put at the interface by hand. The potentials have no explicit long-range electrostatics. PET-MAD's energies favour large dipoles more than r²SCAN's do, so it probably exaggerates differences between layers. The slab's free faces can set its gap. The melt's height is fixed by an assumed volume for each oxide, which the added thickness mostly repeats.", "note": "This is one small glass. Its step scatters from glass to glass by 0.6 to 1.2 V, depending on the layer, so only the mean of many is a prediction. A state's shares are as our DFT code divides it among the atoms, and another division would give other shares.", "caution": "Some of these results are doubtful; see the notes after them.", "zero_of_the_shifts": "The blank only adds HfO₂ to HfO₂, which should shift nothing, yet its vacuum step lies 0.26 ± 0.05 V from that of the stack with no layer, for an unknown cause. So the zero of these shifts is unsure by about that much, and those from the blank were mostly more negative than the measured ones.", "threshold_shift_of_all_cells_V": {"mean": -0.322, "standard_error": 0.081, "cells": 128, "mean_from_the_stack_with_no_layer": -0.058}, "r2SCAN": {"vacuum_step_hafnia_less_silica_eV": -1.242, "slab_gap_eV": 3.306, "highest_filled_state_shares": {"O": 0.96, "Si": 0.0, "Hf": 0.04, "Nd": 0.0, "W": 0.0}, "lowest_empty_state_shares": {"O": 0.42, "Si": 0.01, "Hf": 0.03, "Nd": 0.01, "W": 0.53}, "threshold_shift_V": -0.402, "largest_force_left_eV_per_angstrom": 0.075, "dopants": {"Nd": {"effective_coordination_number": 5.96, "oxygen_bond_angstrom": 2.417, "share_of_its_oxygens_on_Si": 0.36, "share_of_its_oxygens_on_Hf": 0.27}, "W": {"effective_coordination_number": 4.45, "oxygen_bond_angstrom": 1.828, "share_of_its_oxygens_on_Si": 0.3, "share_of_its_oxygens_on_Hf": 0.3}}, "Si_O_Si_bridges": 41, "oxygens_on_one_Si": 14, "O_O_bonds": 0}, "structure_from_the_learned_potentials": {"cell_angstrom": [10.5, 10.5, 30.0], "elements": "O O O O O O Si Si Si O O O Si O Si Si Si Si O O O O O Si O O O Si O O Si O O O Si O O O Si O O Si O O O O O Si Si O Si O O O O O Si O O Si O Si O Si Si Si O O Si O O O O Hf Hf O Hf Hf O O Hf O O O Hf O O O O O O O Hf O Hf O O O O O Hf Hf O O O Hf Hf Hf O Hf O Hf O O O Hf O Hf O O O O O Hf O O O O O Hf O O Hf O Hf O O O Hf O O Hf Hf O Nd Nd O O O O O W O Nd O O W O W W O O O O O Nd O O O O", "tags": "11001100000011010001100001110101101101101100000100001011100001010101011112222112122221212122212121222122211211112112121221211112221211111111221211111111111111111111111111", "positions_angstrom": [[0.791, 5.796, 11.754], [3.135, 5.661, 10.508], [2.245, 6.961, 5.9], [9.739, 0.756, 5.113], [9.997, 1.322, 10.156], [5.64, 10.209, 10.569], [4.377, 3.445, 6.681], [8.325, 4.834, 6.462], [2.793, 5.748, 6.828], [3.972, 4.904, 6.049], [1.731, 2.239, 8.751], [9.006, 8.667, 5.441], [3.118, 2.746, 12.094], [6.114, 3.858, 14.792], [6.05, 4.673, 8.689], [1.438, 7.105, 17.765], [5.438, 9.182, 6.517], [8.047, 7.608, 6.238], [8.058, 1.578, 6.884], [1.858, 2.121, 11.287], [4.168, 8.04, 10.365], [2.16, 9.079, 7.65], [0.265, 2.458, 6.69], [9.608, 6.411, 8.472], [4.755, 3.789, 8.241], [6.678, 3.834, 9.931], [3.056, 3.776, 15.968], [9.299, 10.324, 10.102], [3.973, 8.956, 5.842], [5.852, 4.841, 12.323], [6.451, 1.424, 6.762], [8.948, 9.571, 14.411], [9.344, 5.158, 18.874], [10.213, 9.863, 7.32], [10.005, 5.068, 11.11], [0.028, 3.762, 10.313], [1.187, 9.284, 5.243], [5.57, 6.08, 9.315], [3.826, 9.224, 14.215], [9.506, 5.06, 7.574], [9.368, 6.128, 10.029], [2.396, 5.718, 11.951], [5.422, 9.258, 8.161], [1.712, 4.614, 7.3], [3.032, 2.526, 6.567], [6.487, 8.022, 6.111], [5.645, 2.652, 6.05], [4.057, 6.628, 9.588], [9.346, 2.083, 6.024], [3.34, 6.514, 8.141], [2.411, 8.58, 6.114], [6.914, 4.845, 7.308], [4.514, 2.79, 11.245], [8.411, 7.38, 7.847], [0.112, 9.405, 9.717], [7.919, 10.24, 9.195], [0.784, 2.332, 10.097], [0.404, 7.352, 8.244], [8.251, 6.157, 5.524], [1.647, 2.975, 7.322], [6.047, 0.08, 5.958], [5.116, 8.886, 11.418], [5.942, 1.275, 8.294], [5.962, 3.522, 11.362], [10.173, 9.781, 5.699], [6.26, 10.356, 9.09], [8.738, 3.546, 5.54], [4.249, 9.463, 12.676], [0.667, 8.96, 8.264], [7.104, 2.765, 12.265], [8.858, 9.9, 11.585], [4.584, 8.006, 14.976], [0.156, 7.922, 13.575], [2.089, 4.392, 23.354], [9.086, 4.385, 23.361], [0.337, 0.25, 23.063], [0.342, 6.975, 24.456], [7.404, 4.943, 20.632], [5.522, 4.447, 21.224], [7.34, 5.501, 23.076], [0.467, 1.82, 20.854], [7.34, 0.252, 23.07], [5.591, 5.831, 24.887], [0.321, 2.972, 22.872], [3.838, 1.722, 24.456], [5.612, 8.132, 18.939], [2.087, 0.582, 24.873], [3.324, 10.155, 18.666], [5.586, 3.02, 24.84], [3.729, 3.624, 18.76], [2.097, 8.275, 24.819], [3.856, 8.224, 22.867], [0.333, 1.723, 24.455], [0.427, 0.228, 19.565], [3.847, 6.977, 24.455], [0.165, 3.885, 16.632], [9.093, 8.272, 24.833], [2.837, 7.542, 17.156], [2.093, 5.835, 24.879], [2.08, 3.022, 24.822], [5.592, 9.637, 23.351], [0.446, 5.012, 20.378], [9.089, 0.577, 24.88], [3.841, 0.252, 23.061], [5.597, 8.273, 24.83], [1.486, 10.306, 17.959], [7.228, 1.587, 20.426], [5.592, 4.386, 23.363], [2.152, 4.354, 21.231], [3.882, 3.262, 20.741], [2.132, 9.516, 21.26], [4.866, 7.862, 17.165], [5.583, 0.577, 24.878], [7.357, 1.602, 16.752], [0.45, 0.556, 13.719], [7.336, 1.723, 24.463], [7.308, 10.478, 19.412], [9.088, 9.636, 23.354], [6.235, 9.42, 16.643], [9.095, 5.83, 24.884], [3.846, 2.973, 22.874], [9.222, 4.44, 21.29], [3.844, 5.499, 23.071], [0.329, 8.765, 20.7], [8.985, 9.24, 21.172], [6.658, 0.597, 14.277], [6.343, 8.033, 11.977], [9.079, 3.02, 24.838], [7.334, 2.97, 22.878], [2.09, 9.641, 23.347], [7.183, 3.342, 19.364], [0.338, 5.498, 23.07], [3.798, 10.49, 20.56], [5.297, 6.014, 16.736], [7.001, 8.691, 20.312], [4.212, 0.01, 15.209], [2.57, 1.625, 20.844], [0.709, 3.106, 19.353], [2.043, 3.581, 17.703], [8.103, 5.118, 16.485], [0.336, 8.222, 22.87], [7.344, 6.977, 24.462], [3.191, 1.825, 15.391], [7.346, 8.221, 22.872], [4.544, 5.761, 14.298], [5.991, 3.842, 17.235], [1.892, 1.604, 16.994], [9.062, 1.642, 21.09], [8.827, 5.015, 12.195], [5.139, 1.642, 20.592], [7.407, 6.064, 14.104], [9.693, 5.265, 17.145], [5.491, 9.58, 21.266], [8.448, 7.712, 12.68], [8.737, 3.324, 14.29], [4.869, 1.894, 16.504], [0.32, 9.44, 14.509], [2.76, 4.251, 12.618], [7.442, 4.326, 13.61], [6.168, 0.569, 15.961], [0.948, 8.359, 18.681], [2.238, 9.239, 14.41], [3.015, 6.752, 12.974], [0.125, 6.827, 16.716], [0.404, 6.86, 20.61], [8.708, 1.128, 13.198], [1.481, 5.569, 18.418], [3.301, 1.945, 13.465], [0.489, 9.639, 16.351], [7.521, 6.748, 20.118]]}, "structure_after_r2SCAN": {"cell_angstrom": [10.5, 10.5, 30.0], "elements": "O O O O O O Si Si Si O O O Si O Si Si Si Si O O O O O Si O O O Si O O Si O O O Si O O O Si O O Si O O O O O Si Si O Si O O O O O Si O O Si O Si O Si Si Si O O Si O O O O Hf Hf O Hf Hf O O Hf O O O Hf O O O O O O O Hf O Hf O O O O O Hf Hf O O O Hf Hf Hf O Hf O Hf O O O Hf O Hf O O O O O Hf O O O O O Hf O O Hf O Hf O O O Hf O O Hf Hf O Nd Nd O O O O O W O Nd O O W O W W O O O O O Nd O O O O", "tags": "11001100000011010001100001110101101101101100000100001011100001010101011112222112122221212122212121222122211211112112121221211112221211111111221211111111111111111111111111", "positions_angstrom": [[0.935, 5.656, 11.799], [3.242, 5.576, 10.531], [2.245, 6.961, 5.9], [9.739, 0.756, 5.113], [10.043, 1.304, 10.216], [5.611, 10.188, 10.56], [4.377, 3.445, 6.681], [8.325, 4.834, 6.462], [2.793, 5.748, 6.828], [3.972, 4.904, 6.049], [1.731, 2.239, 8.751], [9.006, 8.667, 5.441], [3.263, 2.596, 12.063], [6.354, 3.613, 14.752], [6.05, 4.673, 8.689], [1.728, 6.52, 17.679], [5.438, 9.182, 6.517], [8.047, 7.608, 6.238], [8.058, 1.578, 6.884], [1.956, 2.077, 11.259], [4.169, 8.003, 10.328], [2.16, 9.079, 7.65], [0.265, 2.458, 6.69], [9.608, 6.411, 8.472], [4.755, 3.789, 8.241], [6.722, 3.846, 9.921], [3.29, 3.317, 15.885], [9.312, 10.321, 10.155], [3.973, 8.956, 5.842], [5.978, 4.712, 12.408], [6.451, 1.424, 6.762], [9.055, 9.347, 14.462], [9.687, 4.569, 18.838], [10.213, 9.863, 7.32], [10.109, 5.059, 11.111], [0.075, 3.733, 10.32], [1.187, 9.284, 5.243], [5.598, 6.089, 9.288], [3.943, 8.769, 14.16], [9.506, 5.06, 7.574], [9.488, 6.134, 10.043], [2.537, 5.584, 11.992], [5.422, 9.258, 8.161], [1.712, 4.614, 7.3], [3.032, 2.526, 6.567], [6.487, 8.022, 6.111], [5.645, 2.652, 6.05], [4.079, 6.589, 9.576], [9.346, 2.083, 6.024], [3.34, 6.514, 8.141], [2.411, 8.58, 6.114], [6.914, 4.845, 7.308], [4.672, 2.686, 11.242], [8.411, 7.38, 7.847], [0.105, 9.4, 9.714], [7.925, 10.258, 9.249], [0.827, 2.307, 10.116], [0.404, 7.352, 8.244], [8.251, 6.157, 5.524], [1.647, 2.975, 7.322], [6.047, 0.08, 5.958], [5.207, 8.784, 11.335], [5.942, 1.275, 8.294], [6.116, 3.433, 11.376], [10.173, 9.781, 5.699], [6.262, 10.357, 9.096], [8.738, 3.546, 5.54], [4.371, 9.174, 12.67], [0.667, 8.96, 8.264], [7.314, 2.671, 12.205], [8.915, 9.895, 11.652], [4.727, 7.552, 14.904], [0.267, 7.848, 13.349], [2.47, 3.743, 23.257], [9.467, 3.737, 23.263], [0.718, -0.398, 22.966], [0.724, 6.326, 24.358], [7.772, 4.353, 20.506], [5.911, 3.792, 21.132], [7.721, 4.852, 22.978], [0.821, 1.218, 20.749], [7.721, -0.397, 22.972], [5.973, 5.183, 24.79], [0.703, 2.323, 22.774], [4.22, 1.074, 24.358], [5.966, 7.646, 18.794], [2.468, -0.066, 24.775], [3.674, 9.51, 18.523], [5.967, 2.371, 24.743], [4.103, 3.046, 18.656], [2.478, 7.626, 24.722], [4.237, 7.576, 22.77], [0.714, 1.075, 24.357], [0.806, -0.363, 19.475], [4.228, 6.328, 24.358], [0.432, 3.297, 16.614], [9.474, 7.624, 24.735], [3.085, 6.994, 17.006], [2.474, 5.187, 24.781], [2.462, 2.373, 24.724], [5.974, 8.988, 23.254], [0.807, 4.433, 20.343], [9.47, -0.072, 24.783], [4.223, -0.397, 22.964], [5.978, 7.625, 24.733], [1.802, 9.718, 17.841], [7.588, 1.042, 20.246], [5.973, 3.738, 23.266], [2.537, 3.746, 21.142], [4.26, 2.633, 20.638], [2.525, 8.876, 21.157], [5.122, 7.415, 17.063], [5.965, -0.072, 24.781], [7.645, 1.166, 16.445], [0.554, 0.403, 13.82], [7.717, 1.074, 24.365], [7.678, 9.927, 19.261], [9.469, 8.988, 23.256], [6.471, 8.985, 16.478], [9.476, 5.181, 24.787], [4.228, 2.324, 22.777], [9.573, 3.824, 21.202], [4.225, 4.85, 22.973], [0.69, 8.171, 20.608], [9.349, 8.647, 21.068], [6.765, 0.153, 14.03], [6.507, 7.953, 11.725], [9.461, 2.372, 24.741], [7.716, 2.321, 22.78], [2.472, 8.992, 23.25], [7.494, 2.795, 19.174], [0.72, 4.849, 22.972], [4.165, 9.856, 20.422], [5.482, 5.543, 16.663], [7.362, 8.129, 20.162], [4.433, -0.447, 15.152], [2.944, 1.001, 20.714], [1.053, 2.548, 19.291], [2.366, 3.036, 17.66], [8.318, 4.55, 16.52], [0.718, 7.574, 22.772], [7.726, 6.328, 24.365], [3.397, 1.334, 15.27], [7.727, 7.573, 22.775], [4.51, 5.262, 14.409], [6.231, 3.378, 17.128], [2.225, 1.063, 16.955], [9.411, 1.05, 20.963], [8.904, 5.055, 12.175], [5.506, 1.009, 20.47], [7.641, 5.938, 14.202], [9.947, 4.677, 17.097], [5.862, 8.953, 21.161], [8.445, 7.671, 12.749], [9.004, 3.239, 14.155], [5.144, 1.49, 16.294], [0.428, 9.222, 14.47], [2.935, 4.097, 12.646], [7.642, 4.244, 13.597], [6.391, 0.122, 15.755], [1.279, 7.78, 18.601], [2.372, 9.012, 14.422], [3.157, 6.555, 13.074], [0.407, 6.227, 16.669], [0.597, 6.275, 20.483], [8.805, 0.989, 13.324], [1.844, 5.017, 18.379], [3.465, 1.697, 13.373], [0.609, 9.162, 16.328], [7.794, 6.153, 19.984]]}, "notes_on_the_results": {"known_limit": "Where our DFT code holds a lanthanide's 4f shell in the core, it uses pslibrary's PAW files with an added f projector. That projector was set by agreement with VASP, so a repeat in VASP isn't wholly independent. "}, "run_times": ["melt and quench of 2 cells with the learned potential PET-MAD, 64 runs (170 atoms): 2,180 to 5,684 s each on 4 vCPUs (AMD EPYC, Intel Xeon).", "r²SCAN relaxation in our DFT code, 128 runs (170 atoms): 143 to 1,262 s each on 16 vCPUs (AMD EPYC, Intel Xeon).", "HSE06 single point in our DFT code, 4 runs (170 atoms): 430 to 771 s each on 16 vCPUs (AMD EPYC, Intel Xeon)."]}